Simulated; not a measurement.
{"material": "amorphous SiO₂/largely crystalline HfO₂ with an oxide layer of 75% Pb and 25% Sr", "family": "dipole layers between amorphous silica and largely crystalline hafnia", "design": {"dopant": "Pb", "codopant": "Sr", "share": 25}, "added_cations_1e14_per_cm2": {"Pb": 5.44, "Sr": 1.81}, "method": "Learned potentials made this structure. NEP89 quenched the two films, and PET-MAD relaxed them, and then, with every mass set to 25 u, melted the middle of the stack at 5000 K, held it at 3200 K for 4.5 ps, cooled it to 1400 K in 9 ps and then to 100 K, and relaxed it. r²SCAN at 500 eV (PAW, Γ point, dipole correction) then relaxed it for up to 12 steps, towards 0.12 eV/Å. Atoms tagged 0 stayed where the potentials put them, and those tagged 2 moved as one body. The undoped stacks' and crystalline oxides' values were calculated beforehand in the DFT code, with the same PAW files. A threshold shift is the vacuum step of a blank, which is the same stack with a layer of HfO₂, less this stack's.", "check_against_measurements": "This method missed its check: for six elements, differences between mean shifts were 0.32 V off, where 0.25 was allowed and predicting no change gives 0.44. That supports a large change's direction, and not its size. The other quantities are unchecked. No measured shift was compared for Pb. Measured with Sr alone, in other stacks: the most negative of five caps of unknown dose (Kirsch et al., Applied Physics Letters, 2008), whose shifts were 0.25 to 0.6 V in size (Sivasubramani et al., VLSI Symposium 2007).", "limits": "There is no silicon channel, gate metal or fixed charge, and the layer was put at the interface by hand. The potentials have no explicit long-range electrostatics. PET-MAD's energies favour large dipoles more than r²SCAN's do, so it probably exaggerates differences between layers. The slab's free faces can set its gap. The melt's height is fixed by an assumed volume for each oxide, which the added thickness mostly repeats.", "note": "This is one small glass. Its step scatters from glass to glass by 0.6 to 1.2 V, depending on the layer, so only the mean of many is a prediction. A state's shares are as the DFT code divides it among the atoms, and another division would give other shares.", "zero_of_the_shifts": "The blank only adds HfO₂ to HfO₂, which should shift nothing, yet its vacuum step lies 0.26 ± 0.05 V from that of the stack with no layer, for an unknown cause. So the zero of these shifts is unsure by about that much, and those from the blank were mostly more negative than the measured ones.", "threshold_shift_of_all_cells_V": {"mean": -1.01, "standard_error": 0.082, "cells": 128, "mean_from_the_stack_with_no_layer": -0.745}, "r2SCAN": {"vacuum_step_hafnia_less_silica_eV": -0.883, "slab_gap_eV": 3.524, "highest_filled_state_shares": {"O": 0.92, "Si": 0.04, "Hf": 0.01, "Pb": 0.02, "Sr": 0.01}, "lowest_empty_state_shares": {"O": 0.39, "Si": 0.01, "Hf": 0.05, "Pb": 0.54, "Sr": 0.0}, "threshold_shift_V": -0.819, "largest_force_left_eV_per_angstrom": 0.049, "dopants": {"Pb": {"effective_coordination_number": 3.06, "oxygen_bond_angstrom": 2.335, "share_of_its_oxygens_on_Si": 0.32, "share_of_its_oxygens_on_Hf": 0.74}, "Sr": {"effective_coordination_number": 5.43, "oxygen_bond_angstrom": 2.485, "share_of_its_oxygens_on_Si": 0.23, "share_of_its_oxygens_on_Hf": 0.77}}, "Si_O_Si_bridges": 44, "oxygens_on_one_Si": 8, "O_O_bonds": 0}, "structure_from_the_learned_potentials": {"cell_angstrom": [10.5, 10.5, 29.0], "elements": "O O O O O Si Si Si Si O Si Si O O O O O O O O Si Si O O Si Si O O O O Si O O Si Si O O Si O O Si Si Si Si O Si O O O O O O Si Si O O O Si O O O O O Si O O O O O Si O O Hf O Hf Hf Hf Hf O O O O O O O O O O O Hf O O O O O O O O O O O O O O Hf Hf Hf O O O O O Hf Hf Hf O O O O O Hf Hf Hf Hf Hf Hf O Hf O Hf Hf O O O O O Hf Hf O O Hf O O O Pb Pb O Pb Sr O O O O O O Pb Pb O Sr Pb", "tags": "0110100111100100111001010110001111000011111110111000011100000000001110012211112111212112212221211212122112122121212112121221222211221111212221121111111111111111", "positions_angstrom": [[1.5, 6.109, 8.39], [2.455, 4.109, 12.454], [0.46, 10.107, 10.912], [9.453, 1.032, 5.063], [5.609, 8.995, 11.552], [4.208, 8.184, 6.068], [9.647, 2.476, 5.858], [9.618, 4.414, 10.519], [9.19, 7.226, 11.243], [5.231, 1.044, 11.053], [7.064, 3.89, 9.195], [3.072, 6.487, 8.256], [7.533, 4.379, 7.759], [0.214, 3.417, 11.106], [8.498, 3.562, 5.444], [2.8, 2.696, 7.382], [2.095, 1.369, 9.617], [1.633, 1.545, 12.214], [4.513, 10.462, 13.414], [9.347, 2.106, 7.421], [7.524, 4.675, 6.173], [1.222, 3.158, 12.38], [7.769, 8.031, 7.502], [4.202, 3.267, 10.041], [6.704, 9.218, 7.532], [10.49, 6.522, 8.655], [9.411, 5.635, 11.595], [3.265, 4.152, 5.298], [8.193, 6.123, 5.788], [9.105, 8.671, 5.262], [1.832, 0.527, 10.962], [4.904, 5.156, 12.026], [9.301, 0.954, 9.523], [4.568, 4.884, 10.444], [9.963, 10.041, 5.574], [0.976, 9.902, 5.055], [5.645, 8.907, 6.346], [2.952, 1.328, 8.247], [6.445, 2.399, 9.061], [3.079, 10.026, 11.259], [0.201, 4.198, 15.114], [4.603, 10.259, 11.834], [9.327, 0.124, 10.89], [6.792, 8.687, 10.487], [9.871, 5.077, 9.06], [2.338, 2.895, 5.825], [9.161, 0.656, 12.382], [3.638, 6.102, 9.799], [8.129, 9.587, 10.563], [3.351, 7.867, 7.421], [0.69, 3.065, 5.693], [9.98, 10.101, 7.196], [4.397, 5.188, 5.936], [5.064, 1.886, 9.686], [6.094, 8.92, 9.039], [0.382, 3.207, 13.802], [5.934, 4.643, 5.733], [2.359, 10.478, 5.67], [3.961, 5.355, 7.504], [3.424, 9.337, 5.248], [2.252, 0.192, 7.302], [2.692, 1.472, 5.075], [4.458, 0.77, 8.51], [8.807, 7.499, 6.395], [10.143, 7.243, 7.258], [4.354, 6.725, 5.321], [10.078, 7.506, 9.892], [8.186, 3.692, 10.356], [6.032, 5.004, 9.717], [9.003, 0.622, 7.978], [7.481, 0.161, 7.548], [9.557, 8.067, 12.533], [3.858, 5.062, 23.516], [5.008, 3.311, 23.941], [7.698, 4.568, 16.522], [7.663, 8.528, 19.834], [0.199, 10.096, 18.528], [6.631, 7.525, 16.437], [10.258, 3.321, 23.945], [1.446, 10.076, 20.244], [9.521, 8.609, 19.343], [5.309, 1.667, 18.71], [2.566, 3.319, 23.892], [8.031, 6.377, 17.439], [5.328, 5.063, 22.127], [6.597, 3.461, 20.277], [1.183, 3.293, 20.225], [5.327, 8.564, 22.125], [10.254, 10.32, 23.94], [4.576, 9.369, 15.088], [7.812, 10.318, 23.89], [7.854, 8.568, 21.933], [5.329, 1.566, 22.122], [1.389, 1.361, 18.006], [2.563, 10.316, 23.888], [8.62, 3.535, 18.181], [0.766, 4.951, 18.359], [2.607, 1.571, 21.933], [1.287, 6.838, 20.328], [2.605, 8.57, 21.928], [1.656, 8.647, 18.033], [5.005, 10.315, 23.938], [5.002, 6.813, 23.94], [0.37, 3.09, 16.343], [5.274, 2.552, 16.839], [1.193, 10.321, 22.415], [7.509, 1.831, 19.403], [7.856, 5.067, 21.935], [10.254, 6.817, 23.941], [3.116, 8.064, 14.834], [7.811, 6.821, 23.891], [6.418, 5.861, 15.28], [6.446, 3.315, 22.415], [0.117, 2.923, 18.432], [1.196, 3.321, 22.417], [10.027, 10.097, 16.638], [6.596, 6.8, 20.202], [7.858, 1.57, 21.934], [4.663, 0.471, 16.385], [7.815, 3.318, 23.892], [5.539, 10.146, 18.103], [3.855, 8.564, 23.513], [9.106, 8.568, 23.518], [5.436, 5.051, 19.577], [6.442, 6.815, 22.416], [9.109, 5.067, 23.519], [2.561, 6.82, 23.884], [3.861, 1.564, 23.516], [6.553, 8.856, 14.972], [2.235, 5.089, 19.784], [6.444, 10.316, 22.415], [0.077, 8.57, 22.128], [9.492, 1.292, 19.22], [5.872, 4.436, 17.733], [3.782, 6.508, 19.486], [6.836, 10.377, 20.104], [9.109, 1.57, 23.52], [2.676, 8.387, 19.746], [0.079, 1.574, 22.129], [2.606, 5.065, 21.931], [1.191, 6.819, 22.412], [6.752, 2.993, 15.632], [3.832, 3.91, 19.571], [0.077, 5.069, 22.126], [9.483, 5.973, 19.389], [1.186, 7.625, 15.913], [7.137, 8.881, 17.941], [8.29, 0.547, 15.668], [3.533, 5.124, 14.221], [7.524, 7.258, 10.93], [4.172, 9.662, 19.421], [9.18, 4.732, 15.198], [3.598, 3.127, 16.021], [4.892, 8.362, 16.949], [7.226, 1.029, 17.516], [6.965, 5.445, 12.913], [2.005, 1.568, 15.782], [1.31, 5.361, 15.174], [3.143, 1.512, 19.724], [0.073, 9.788, 13.389]]}, "structure_after_r2SCAN": {"cell_angstrom": [10.5, 10.5, 29.0], "elements": "O O O O O Si Si Si Si O Si Si O O O O O O O O Si Si O O Si Si O O O O Si O O Si Si O O Si O O Si Si Si Si O Si O O O O O O Si Si O O O Si O O O O O Si O O O O O Si O O Hf O Hf Hf Hf Hf O O O O O O O O O O O Hf O O O O O O O O O O O O O O Hf Hf Hf O O O O O Hf Hf Hf O O O O O Hf Hf Hf Hf Hf Hf O Hf O Hf Hf O O O O O Hf Hf O O Hf O O O Pb Pb O Pb Sr O O O O O O Pb Pb O Sr Pb", "tags": "0110100111100100111001010110001111000011111110111000011100000000001110012211112111212112212221211212122112122121212112121221222211221111212221121111111111111111", "positions_angstrom": [[1.5, 6.109, 8.39], [2.34, 4.028, 12.342], [0.405, 10.034, 10.835], [9.453, 1.032, 5.063], [5.56, 8.921, 11.499], [4.208, 8.184, 6.068], [9.647, 2.476, 5.858], [9.611, 4.371, 10.442], [9.166, 7.15, 11.23], [5.198, 0.99, 11.042], [7.029, 3.875, 9.179], [3.072, 6.487, 8.256], [7.533, 4.379, 7.759], [0.182, 3.301, 10.929], [8.498, 3.562, 5.444], [2.8, 2.696, 7.382], [2.038, 1.353, 9.571], [1.605, 1.442, 12.13], [4.287, 10.327, 13.292], [9.347, 2.106, 7.421], [7.524, 4.675, 6.173], [1.141, 3.043, 12.234], [7.769, 8.031, 7.502], [4.167, 3.222, 10.012], [6.704, 9.218, 7.532], [10.487, 6.514, 8.649], [9.454, 5.565, 11.55], [3.265, 4.152, 5.298], [8.193, 6.123, 5.788], [9.105, 8.671, 5.262], [1.781, 0.438, 10.866], [4.796, 5.076, 11.998], [9.253, 0.94, 9.527], [4.505, 4.839, 10.413], [9.963, 10.041, 5.574], [0.976, 9.902, 5.055], [5.645, 8.907, 6.346], [2.952, 1.328, 8.247], [6.432, 2.378, 9.062], [3.04, 9.932, 11.059], [-0.092, 3.974, 14.908], [4.524, 10.167, 11.725], [9.293, 0.082, 10.879], [6.775, 8.627, 10.465], [9.854, 5.062, 8.996], [2.338, 2.895, 5.825], [9.155, 0.606, 12.374], [3.621, 6.095, 9.791], [8.082, 9.559, 10.574], [3.351, 7.867, 7.421], [0.69, 3.065, 5.693], [9.98, 10.101, 7.196], [4.397, 5.188, 5.936], [5.055, 1.857, 9.688], [6.079, 8.899, 9.02], [0.195, 3.057, 13.578], [5.934, 4.643, 5.733], [2.359, 10.478, 5.67], [3.961, 5.355, 7.504], [3.424, 9.337, 5.248], [2.252, 0.192, 7.302], [2.692, 1.472, 5.075], [4.458, 0.77, 8.51], [8.807, 7.499, 6.395], [10.143, 7.243, 7.258], [4.354, 6.725, 5.321], [10.062, 7.476, 9.892], [8.156, 3.693, 10.325], [5.981, 4.969, 9.707], [9.003, 0.622, 7.978], [7.481, 0.161, 7.548], [9.497, 7.98, 12.539], [3.409, 4.753, 23.18], [4.559, 3.002, 23.605], [7.373, 4.257, 16.27], [7.268, 8.21, 19.511], [-0.219, 9.796, 18.159], [6.24, 7.22, 16.182], [9.809, 3.012, 23.609], [0.992, 9.766, 19.895], [9.108, 8.308, 18.977], [4.918, 1.37, 18.428], [2.117, 3.01, 23.556], [7.664, 6.078, 17.164], [4.879, 4.753, 21.791], [6.169, 3.15, 19.958], [0.755, 2.986, 19.904], [4.878, 8.255, 21.788], [9.805, 10.011, 23.604], [4.187, 9.07, 14.842], [7.364, 10.009, 23.554], [7.406, 8.259, 21.597], [4.88, 1.256, 21.786], [0.996, 1.053, 17.7], [2.114, 10.006, 23.551], [8.216, 3.234, 17.916], [0.334, 4.647, 18.05], [2.158, 1.262, 21.596], [0.845, 6.534, 19.99], [2.156, 8.26, 21.592], [1.241, 8.351, 17.684], [4.556, 10.005, 23.601], [4.554, 6.503, 23.604], [-0.002, 2.81, 16.079], [4.956, 2.236, 16.549], [0.744, 10.011, 22.078], [7.093, 1.512, 19.111], [7.407, 4.757, 21.599], [9.805, 6.508, 23.605], [2.697, 7.828, 14.535], [7.362, 6.512, 23.554], [6.056, 5.544, 15.018], [5.998, 3.006, 22.079], [-0.288, 2.598, 18.14], [0.748, 3.012, 22.08], [9.638, 9.867, 16.231], [6.162, 6.499, 19.857], [7.409, 1.261, 21.598], [4.232, 0.169, 16.136], [7.366, 3.009, 23.556], [5.121, 9.844, 17.841], [3.407, 8.254, 23.177], [8.657, 8.258, 23.182], [5.026, 4.74, 19.262], [5.994, 6.505, 22.08], [8.66, 4.758, 23.183], [2.113, 6.51, 23.547], [3.412, 1.255, 23.18], [6.157, 8.515, 14.699], [1.826, 4.792, 19.452], [5.995, 10.007, 22.079], [-0.372, 8.26, 21.792], [9.073, 0.955, 18.874], [5.514, 4.121, 17.431], [3.344, 6.213, 19.162], [6.411, 10.053, 19.783], [8.661, 1.26, 23.183], [2.23, 8.087, 19.417], [-0.37, 1.264, 21.793], [2.158, 4.755, 21.594], [0.742, 6.509, 22.076], [6.456, 2.693, 15.349], [3.416, 3.608, 19.232], [-0.372, 4.759, 21.79], [9.081, 5.658, 19.122], [0.73, 7.321, 15.587], [6.728, 8.598, 17.634], [7.802, 0.233, 15.276], [3.351, 5.026, 14.145], [7.516, 7.197, 10.867], [3.73, 9.365, 19.125], [8.876, 4.502, 14.947], [3.287, 2.871, 15.765], [4.488, 8.028, 16.665], [6.798, 0.734, 17.205], [6.861, 5.206, 12.81], [1.699, 1.341, 15.504], [1.039, 5.111, 15.057], [2.732, 1.211, 19.409], [0.077, 9.697, 13.363]]}, "run_times": ["melt and quench of 2 cells with the learned potential PET-MAD, 64 runs (160 atoms): 2,044 to 4,398 s each on 4 vCPUs (AMD EPYC, Intel Xeon).", "r²SCAN relaxation, 128 runs (160 atoms): 132 to 1,260 s each on 16 vCPUs (AMD EPYC, Intel Xeon).", "HSE06 single point, 4 runs (160 atoms): 402 to 963 s each on 16 vCPUs (AMD EPYC, Intel Xeon)."]}